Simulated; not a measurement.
{"formula": "NaPbBiO3", "space_group": "P2_1/m", "property": "spin–orbit splittings at the band edges", "method": {"name": "r²SCAN with spin–orbit coupling", "program": "dft", "known_error": "In our tests on 11 semiconductors with no atom heavier than tellurium, r²SCAN's split-off energies were typically 5% under the measured ones (in Carrier and Wei, arXiv:cond-mat/0403409), while its gaps are usually too narrow, and its spin splittings have had only one test against measurement (Sakano et al., arXiv:1205.3005)."}, "notes": ["The bands, and so the gap, were made self-consistent with spin–orbit coupling, with no atom moved.", "The crystal has an inversion, which with time reversal keeps every level twofold, so no band's spins are split.", "Coordinates of k are in the reciprocal axes of the conventional cell.", "The remaining notes are on the crystal's structure and ground state.", "Without spin–orbit coupling, a wide gap in r²SCAN+rVV10 of an oxide of Bi is typically within about 10% of the measured edge of absorption.", "With spin–orbit coupling a gap in r²SCAN+rVV10 is usually too narrow, so it needn't be nearer the real one than the gap without."], "values": {"r²SCAN_gap_without_the_coupling_eV": 2.53, "r²SCAN_gap_with_the_coupling_eV": 2.36, "valence_top_at": "Γ", "conduction_bottom_at": "near k = (0.29, 0, 0.04)", "valence_spin_splitting_meV": 0, "valence_spin_splitting_coefficient_α_eV_Å": 0, "conduction_spin_splitting_meV": 0, "conduction_spin_splitting_coefficient_α_eV_Å": 0}, "structure": {"cell": {"a": 7.609, "b": 3.39, "c": 8.025, "beta": 99.2}, "sites": [["Na", "2e", 0.1821, 0.25, 0.4887], ["Pb", "2e", 0.5341, 0.25, 0.7989], ["Bi", "2e", 0.8794, 0.25, 0.1581], ["O", "2e", 0.3411, 0.25, 0.9809], ["O", "2e", 0.6858, 0.25, 0.3168], ["O", "2e", 0.9909, 0.25, 0.688]], "relaxed_in": "r²SCAN+rVV10", "starting_structure": "a calculated one from the Alexandria database"}, "ground_state": {"method": "r²SCAN+rVV10", "program": "dft", "energy_above_hull_meV_per_atom": 48, "magnetic_order": "none"}, "notes_on_the_results": {"notes": ["Without the coupling, neither edge is a threefold level that lies clear of the other bands, so no split-off energy is given."]}, "run_times": {"this_property": ["r²SCAN single point, 2 runs (12 atoms): 13 s (48 k-points) and 21 s (180 k-points) on 4 vCPUs (Intel Xeon).", "r²SCAN single point with band energies (12 atoms, 48 k-points, bands at 109 k-points): 7 s on 16 vCPUs (Intel Xeon).", "r²SCAN single point with band energies, 2 runs (12 atoms, 48 k-points): 19 s (bands at 31 k-points) and 19 s (bands at 30 k-points) on 4 vCPUs (Intel Xeon).", "r²SCAN+SOC single point with band energies (12 atoms, 48 k-points, with a search for the band edges over many further k-points): 17 s on 16 vCPUs (Intel Xeon).", "Together these used 11 vCPU-minutes."]}}